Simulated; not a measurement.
{"formula": "Ni2CuZn", "space_group": "I4/mmm", "property": "Bader charges", "method": {"name": "r²SCAN, with Bader's analysis of the density", "program": "our DFT code", "known_error": "In our tests on over 100 crystals, our DFT code's and VASP's mean charges of an element differed by 0.01 e in the median, and by about 0.3 e at most, in perchlorates, where our DFT code's match a calculation with all the electrons."}, "notes": ["A Bader charge is not an oxidation state: in a salt it's usually smaller, and in an alloy it also counts how the atoms share the space.", "Our own script averages the atoms' charges, and gives any maximum of the density on a bond between two like atoms of a non-metal or metalloid to those atoms.", "Electrons between the atoms, as in an electride, count as an atom's unless the density has a maximum there."], "structure": {"cell": {"a": 3.662, "c": 6.685}, "sites": [["Ni", "4d", 0, 0.5, 0.25], ["Cu", "2a", 0, 0, 0], ["Zn", "2b", 0, 0, 0.5]], "relaxed_in": "r²SCAN", "starting_structure": "a calculated one from the Alexandria database"}, "values": {"mean_charges_e": {"Ni": -0.13, "Cu": -0.02, "Zn": 0.28}, "mean_basin_volumes_Å3": {"Ni": 11.5, "Cu": 11.1, "Zn": 10.8}}, "ground_state": {"method": "r²SCAN", "program": "our DFT code", "energy_above_hull_meV_per_atom": 27, "magnetic_order": "none"}, "run_times": {"this_property": ["Our DFT code, r²SCAN single point with Bader charges (4 atoms, 4,800 k-points): 26 s on 4 vCPUs (AMD EPYC)."]}}